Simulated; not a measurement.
{"formula": "Nb2PtGa", "space_group": "Pmmm", "property": "electric field gradients and quadrupole couplings", "method": {"name": "r²SCAN", "program": "our DFT code", "known_error": "These runs use's own PAW data, which differ from the ground state's."}, "notes": ["The gradients are for atoms at rest. Vzz is the tensor's principal value of largest size. A coupling is the size of eQVzz/h, for the isotope's tabulated quadrupole moment Q (Stone, IAEA, INDC(NDS)-0833, 2021).", "Spin–orbit coupling is left out, which can move the gradients at and beside Pt. In our tests it moved some heavy elements' by next to nothing, and Bi's in Bi₂Se₃ by over half.", "We haven't compared a gradient at Pt with measurement, so the known error doesn't cover it."], "caution": "Some of these results are doubtful; see the notes after them.", "structure": {"cell": {"a": 2.825, "b": 4.129, "c": 5.563}, "sites": [["Nb", "2q", 0, 0, 0.2532], ["Pt", "1f", 0.5, 0.5, 0], ["Ga", "1h", 0.5, 0.5, 0.5]], "relaxed_in": "r²SCAN", "starting_structure": "a calculated one from the Alexandria database"}, "values": {"sites": {"Nb": {"Vzz_1e21_V_per_m2": 3.69, "asymmetry": 0.08, "isotope": "93Nb", "quadrupole_coupling_size_MHz": 28.5, "highest_NQR_line_MHz": 4.75}, "Pt": {"Vzz_1e21_V_per_m2": -16.4, "asymmetry": 0.86, "Vzz_axis": "along b"}, "Ga": {"Vzz_1e21_V_per_m2": -7.4, "asymmetry": 0.26, "isotope": "69Ga", "quadrupole_coupling_size_MHz": 30.6, "highest_NQR_line_MHz": 15.5}}}, "ground_state": {"method": "r²SCAN", "program": "our DFT code", "energy_above_hull_meV_per_atom": 81, "magnetic_order": "none"}, "repeats": [{"of": "a calculation of field gradients", "report": ["Electric field gradients at Pt, by VASP in r²SCAN, for the crystal at rest. Vzz is the tensor's principal value of largest size, in 10²¹ V/m², and η its asymmetry. Every atom is held where it was in our DFT code's calculation of the field gradients.", "Pt: Vzz = −17.8 along b and η = 0.50.", "Vzz at other sites: Nb +3.47, Ga −6.87.", "Spin–orbit coupling is left out, which can move the gradients at and beside Pt.", "The number of sites follows from the structure, which the repeat holds, so it isn't checked.", "In our repeats of about 150 crystals, VASP's gradients of over 10²¹ V/m² at Os to Hg differed in size from those of our DFT code by a median 19%, and were the larger four times in five."]}], "notes_on_the_results": {"notes": ["By Löwdin's projections in our DFT code, Pt's d orbitals hold 8.80 electrons, and dxy + dx²−y² − (dxz + dyz)/2 − dz² is +0.02, with z along the axis of Vzz. These counts move charge from anions to cations, so they compare only between sites with like neighbours, and to about 0.03 electron. A positive imbalance makes Vzz more positive, but uneven p orbitals, which aren't counted, often outweigh it.", "The gradient at Pt is what is left of large parts that cancel.", "At Nb and Ga, a coarser mesh of k-points may change the gradient by up to a quarter, or by 0.04 × 10²¹ V/m² where it is small.", "Where the asymmetry is near 1, Vzz's sign and axis say little."]}, "run_times": {"this_property": ["Our DFT code, r²SCAN single point with electric field gradients (4 atoms, 14,896 k-points): 84 s on 4 vCPUs (Intel Xeon).", "Our DFT code, r²SCAN single point with electric field gradients on a coarser k-mesh as a check (4 atoms, 5,880 k-points): 73 s on 4 vCPUs (Intel Xeon).", "Our DFT code, r²SCAN single point (4 atoms, 3,240 k-points): 52 s on 4 vCPUs (Intel Xeon).", "Together these used 14 vCPU-minutes."]}}